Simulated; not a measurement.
{"formula": "Cs2KLaBr6", "space_group": "P2_1/c", "property": "electric field gradients and quadrupole couplings", "method": {"name": "r²SCAN+rVV10", "program": "dft", "known_error": "In our tests on 74 crystals, 83 quadrupole couplings of various elements lay typically 10% from the measured ones, and within 25% four times in five, though small ones can be far off."}, "notes": ["The gradients are for atoms at rest. Vzz is the tensor's principal value of largest size. A coupling is the size of eQVzz/h, for the isotope's tabulated quadrupole moment Q (Stone, IAEA, INDC(NDS)-0833, 2021). A site's number counts its element's sites in the structure's order.", "The remaining notes are on the crystal's structure and ground state.", "The gap of a halide in r²SCAN+rVV10 is typically 25 to 35% too narrow, by our tests."], "structure": {"cell": {"a": 7.954, "b": 8.659, "c": 14.183, "beta": 123.42}, "sites": [["Cs", "4e", 0.2227, 0.0766, 0.7516], ["K", "2a", 0, 0, 0], ["La", "2d", 0.5, 0, 0.5], ["Br", "4e", 0.1531, 0.1803, 0.4589], ["Br", "4e", 0.2807, 0.7083, 0.4571], ["Br", "4e", 0.3433, 0.0177, 0.2592]], "relaxed_in": "r²SCAN+rVV10", "starting_structure": "a calculated one from the Alexandria database"}, "values": {"sites": {"Cs": {"Vzz_1e21_V_per_m2": -2.11, "asymmetry": 0.79, "isotope": "133Cs", "quadrupole_coupling_size_MHz": 0.175, "highest_NQR_line_MHz": 0.035}, "K": {"Vzz_1e21_V_per_m2": 0.47, "asymmetry": 0.53, "isotope": "39K", "quadrupole_coupling_size_MHz": 0.684, "highest_NQR_line_MHz": 0.358}, "La": {"Vzz_1e21_V_per_m2": 1.69, "asymmetry": 0.46, "isotope": "139La", "quadrupole_coupling_size_MHz": 8.42, "highest_NQR_line_MHz": 1.77}, "Br1": {"Vzz_1e21_V_per_m2": 4.47, "asymmetry": 0.51, "Vzz_axis": "towards a neighbouring La", "isotope": "79Br", "quadrupole_coupling_size_MHz": 33.4, "highest_NQR_line_MHz": 17.4}, "Br2": {"Vzz_1e21_V_per_m2": 5.36, "asymmetry": 0.62, "Vzz_axis": "towards a neighbouring La", "isotope": "79Br", "quadrupole_coupling_size_MHz": 40.0, "highest_NQR_line_MHz": 21.2}, "Br3": {"Vzz_1e21_V_per_m2": 4.59, "asymmetry": 0.49, "Vzz_axis": "towards a neighbouring La", "isotope": "79Br", "quadrupole_coupling_size_MHz": 34.2, "highest_NQR_line_MHz": 17.8}}}, "ground_state": {"method": "r²SCAN+rVV10", "program": "dft", "energy_above_hull_meV_per_atom": 27, "magnetic_order": "none"}, "notes_on_the_results": {"notes": ["By Löwdin's projections, Br1's p orbital along the axis of Vzz holds 1.79 electrons, and the two across it 1.84 each on average; Br2's p orbital along the axis of Vzz holds 1.78 electrons, and the two across it 1.85 each on average; Br3's p orbital along the axis of Vzz holds 1.79 electrons, and the two across it 1.85 each on average. These counts move charge from anions to cations, so they compare only between sites with like neighbours, and to about 0.03 electron. In our tests an imbalance of under 0.2 electron followed the gradient poorly."]}, "run_times": {"this_property": ["r²SCAN+rVV10 single point with electric field gradients (20 atoms, 60 k-points): 15 s on 16 vCPUs (AMD EPYC).", "r²SCAN+rVV10 single point (20 atoms, 60 k-points): 13 s on 16 vCPUs (AMD EPYC).", "Together these used 7.5 vCPU-minutes."]}}